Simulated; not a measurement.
{"formula": "Nb4CrSi3", "space_group": "I4/mcm", "property": "surface energy and work function", "of": {"face": "(1 0 1)", "termination": "Nb, with Si at 0.34 Å beneath it as cut"}, "method": {"name": "r²SCAN on a slab", "program": "dft", "known_error": "In our r²SCAN tests on four faces of Fe and Ni, work functions were 0.25 to 1.0 eV too low, and Fe's mean surface energy matched measurement; other magnets' are untested."}, "notes": ["The slab was started in the crystal's magnetic order, and no other was tried at the face.", "The surface stress is rough: in our test on one face of a metal, it went from 0.8 to 1.9 N/m with the mesh and the thickness.", "The moments are sizes, for each element's outermost atoms, however deep those lie. Each is within a sphere whose radius is about 0.4 of its atom's shortest bond, so a change in that bond at the face changes the value by that alone.", "The cut breaks 25.3 Nb–Si (2.63 to 2.87 Å), 18.1 Nb–Nb (2.95 to 3.28 Å), 7.2 Nb–Cr (3.17 Å), 3.6 Cr–Si (2.53 Å), 1.8 Cr–Cr (2.47 Å) and 1.8 Si–Si (2.47 Å) bonds per nm², for the two new faces together.", "The slab is bare and stoichiometric. A learned potential (PET-OMat) chose its cut and starting positions, from which r²SCAN relaxed it. A reconstruction may have been missed, and no other thickness was tried.", "The remaining notes are on the crystal's structure and ground state.", "r²SCAN puts the magnetic metals Cr, Fe and Co too low in energy beside many of their compounds, so one that has been made can seem unstable, most of all where that element is among its competing phases.", "r²SCAN can give a metal moments that are too large, or that the real one lacks, and can choose the wrong order."], "values": {"surface_energy_J_per_m2": 2.33, "work_function_eV": 4.05, "tensile_surface_stress_averaged_over_directions_N_per_m": 0.8, "outer_atoms_move_out_from_slab_middle_A": {"Nb": -0.32}, "moment_within_spheres_of_topmost_atoms_μB": {"Cr": 3.15}, "their_moment_within_spheres_in_the_crystal_μB": {"Cr": 2.49}}, "structure": {"cell": {"a": 9.96, "c": 4.938}, "sites": [["Nb", "16k", 0.0808, 0.2186, 0], ["Cr", "4b", 0, 0.5, 0.25], ["Si", "4a", 0, 0, 0.25], ["Si", "8h", 0.1566, 0.6566, 0]], "relaxed_in": "r²SCAN", "starting_structure": "a calculated one from the Materials Project", "slab": {"atoms": 96, "thickness_A": 13.3, "surface_cell": {"a": 9.96, "b": 11.12, "gamma": 90.0}}}, "ground_state": {"method": "r²SCAN", "program": "dft", "energy_above_hull_meV_per_atom": 2, "magnetic_order": "antiferromagnetic"}, "run_times": {"this_property": ["The learned potential PET-OMat, first guess at the structure, which DFT may not use (32 atoms): 12 s on 4 vCPUs (AMD EPYC).", "The learned potential PET-OMat, screening and relaxations of candidate slabs, 5 runs: from 44 s (at most 96 atoms, 1 face) to 2.0 min (at most 96 atoms, 6 faces) on 16 vCPUs, summing to 6.1 min.", "r²SCAN relaxation in a fixed cell, 3 runs (spin-polarised, cell with vacuum): from 2.9 min (64 atoms, 32 k-points, 5 steps) to 20 min (96 atoms, 16 k-points, 7 steps) on 16 vCPUs (Intel Xeon), summing to 27 min.", "r²SCAN single point, 6 runs (spin-polarised): from 94 s (32 atoms, 450 k-points) to 8.2 min (96 atoms, 30 k-points, cell with vacuum) on 16 vCPUs, summing to 22 min.", "Together these used 15 vCPU-hours.", "These runs were for 3 cuts of its faces together."]}}